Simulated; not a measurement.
{"formula": "Ag2ScAlTe4", "space_group": "I-4", "property": "relaxed structure and formation energy", "method": {"name": "r²SCAN+rVV10", "program": "dft"}, "notes": ["A learned potential took the relaxation's first steps, and DFT finished it. No distortion of lower symmetry was looked for, except any that an order of spins or orbitals brings, so the crystal may be unstable against one.", "The values with spin–orbit coupling rest on a further run, with no atom moved. All the others leave it out.", "The hull is built from a list of measured and predicted phases of these elements, in the same method. Most of those were relaxed by a learned potential and then loosely by DFT, which in a few left the potential's cell as it was.", "In our tests the cohesive energies of 22 transition metals missed by 0.4 eV per atom on average, and a compound carries its elements' errors in proportion.", "A label such as Ag1 counts that element's sites, in the structure's order.", "Our list of phases has no other structure of this formula, so none was compared.", "r²SCAN+rVV10 puts Cu's and Ag's filled d levels too high, so such a compound's gap is typically 0.6 to 1.1 eV too narrow, and can close."], "values": {"formation_energy_eV_per_atom": -0.565, "energy_above_hull_meV_per_atom": 100, "cohesive_energy_eV_per_atom": 3.6, "band_gap_eV": 1.58, "gap_is_direct": false, "least_direct_gap_eV": 1.93, "density_g_per_cm3": 5.2, "volume_Å3_per_atom": 31.83, "magnetic_order": "none", "formation_energy_with_spin_orbit_eV_per_atom": -0.556, "band_gap_with_spin_orbit_eV": 1.51, "least_direct_gap_with_spin_orbit_eV": 1.82, "dimensions_of_bonding": 3, "is_polar": false, "nearest_neighbours_Å": {"Al–Te": 2.62, "Ag–Te": 2.78, "Sc–Te": 2.79}, "neighbours": {"Ag1": "4 Te at 2.78 Å [AgTe₄ tetrahedron]", "Ag2": "4 Te at 2.80 Å [AgTe₄ tetrahedron, angles 107 to 114°]", "Sc": "4 Te at 2.79 Å [ScTe₄ tetrahedron]", "Al": "4 Te at 2.62 Å [AlTe₄ tetrahedron]", "Te": "1 Al at 2.62 Å, 2 Ag at 2.78 and 2.80 Å and 1 Sc at 2.79 Å"}, "lowest_mixture_of_other_formulas": [{"formula": "AgAlTe2", "space_group": "I-42d", "share_of_atoms": 0.5, "formation_energy_eV_per_atom": -0.398, "structure_is_from": "the Materials Project"}, {"formula": "Sc2Te3", "space_group": "Fddd", "share_of_atoms": 0.312, "formation_energy_eV_per_atom": -1.442, "structure_is_from": "the Materials Project"}, {"formula": "Ag2Te", "space_group": "P2_1/c", "share_of_atoms": 0.188, "formation_energy_eV_per_atom": -0.081, "structure_is_from": "the Materials Project"}], "energy_above_that_mixture_meV_per_atom": 100}, "structure": {"cell": {"a": 6.351, "c": 12.629}, "sites": [["Ag", "2a", 0, 0, 0], ["Ag", "2c", 0, 0.5, 0.25], ["Sc", "2b", 0, 0, 0.5], ["Al", "2d", 0, 0.5, 0.75], ["Te", "8g", 0.2386, 0.2623, 0.63]], "relaxed_in": "r²SCAN+rVV10", "before_relaxation": {"source": "a calculated one from the Alexandria database", "space_group": "I-4", "cell": {"a": 6.432, "c": 12.75}, "sites": [["Ag", "2a", 0, 0, 0], ["Ag", "2c", 0, 0.5, 0.25], ["Sc", "2b", 0, 0, 0.5], ["Al", "2d", 0, 0.5, 0.75], ["Te", "8g", 0.2373, 0.2617, 0.6298]]}}, "notes_on_the_results": {"notes": ["Through its 4 Te, each Ag shares corners with 4 Ag (Ag–Te–Ag 107°), 4 Sc and 4 Al. Through its 4 Te, Sc shares corners with 8 Ag and 4 Al. Through its 4 Te, Al shares corners with 8 Ag and 4 Sc.", "The formation energy is relative to fcc Ag, hcp Sc (ferromagnetic in r²SCAN+rVV10, unlike the real metal; the moments lower that metal by about 40 meV per Sc atom), fcc Al and trigonal Te.", "No moments survive from a start with parallel spins.", "The band gap is indirect, from the zone-boundary point k = (0.5, 0.5, 0) to the zone-boundary point k = (0, 0, 1). The least direct gap lies at Γ. Here k is in the reciprocal axes of the conventional cell."], "on_the_method": {"known_error": "On compounds with a large volume per atom in our tests, it missed measured formation enthalpies by 0.06 eV per atom and volumes by 1.7% on average. Its competing phases and elements may have used any of our builds. Put on one zero, their energies agreed within 0.13 meV per atom in nine of ten, but about one magnetic run in fifty ended in another state."}}, "run_times": {"relaxation_and_ground_state": ["The learned potential PET-MAD, first guess at the structure, which DFT may not use (8 atoms): 15 s on 4 vCPUs (AMD EPYC).", "r²SCAN+rVV10 single point, 3 runs (8 atoms): from 6 s (3×3×3 k-mesh) to 15 s (144 k-points) on 4 vCPUs (AMD EPYC), summing to 36 s.", "r²SCAN+rVV10 relaxation (8 atoms, 32 k-points, 4 steps): 16 s on 4 vCPUs (AMD EPYC).", "r²SCAN+rVV10 single point with band energies, 3 runs (8 atoms, 36 k-points): from 12 s (bands at 15 k-points) to 21 s (bands at 46 k-points) on 4 vCPUs (AMD EPYC), summing to 52 s.", "r²SCAN+rVV10+SOC single point with band energies (8 atoms, 3×3×3 k-mesh, bands at 8 k-points): 9 s on 16 vCPUs (AMD EPYC).", "Together these used 10 vCPU-minutes."]}}